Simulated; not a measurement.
{"formula": "Li3PaPu2Te6", "space_group": "C2/m", "property": "orbital make-up of the electronic states", "method": {"name": "r²SCAN+rVV10, with Löwdin's projections of the states", "program": "our DFT code", "known_error": "In our tests on 61 crystals, our DFT code and VASP agreed within 0.05 eV on a centre and 1 point on a share nine times in ten, but another choice of orbitals often changes a share by 10 to 60% of itself, and typically moves a centre by 0.1 eV, or by 0.3 for an early metal's d and 0.7 for a metal's p."}, "notes": ["Our DFT code projects the states on free atoms' orbitals, made orthogonal by Löwdin's method, and our own script averages over energy, so counts and shares are approximate.", "A shell's centre is the mean energy of the middle 80% of its filled states, over all its element's atoms, and its marks are the means around their 10% and 90% points. Its count includes its share of the bonds, so a formally empty shell has one too.", "Energies are from the Fermi level, and states are counted down to −12 eV, or −17 for Pa 6d, Pu 6d, Te 5s and Te 5p. A shell may have gaps between its marks, so its centre is a mean and needn't be a level. Weight in a distant band can pull a mark far out, and the centre too.", "In reality the 5f states of Pa and Pu are much changed by spin–orbit coupling and by correlation, which are left out, so their figures are only a rough guide.", "Densities of states are of both spins, and are converged to about 5%, except beside narrow peaks and in dips. Those at the Fermi level are averaged over about 0.1 eV, so beside a steep edge they take in its tail.", "The rest of the states lies in shells that aren't named, such as most elements' outer s, or in no orbital, as between the atoms. Most metals' empty p shells aren't projected on, so their neighbours' counts and shares take in part of that weight.", "The d shells of Pa and Pu are wide enough to take in part of the neighbours' states, so their weight in the filled states and at the Fermi level can be too high.", "These states are calculated without spin–orbit coupling, which would split Te 5p.", "The remaining notes are on the crystal's structure and ground state.", "Few compounds of Pa have been made, so a missing competing phase is likelier than usual.", "A partly filled 5f shell has several states in r²SCAN, and a calculation can end in one that is up to 0.1 eV per atom above the lowest, with another gap and another ranking of the magnetic orders. In our tests, r²SCAN's volumes for metals with moments on uranium, plutonium or americium ran from 6% too small to 15% too large.", "r²SCAN+rVV10 can give a metal moments that are too large, or that the real one lacks, and can choose the wrong order."], "caution": "The crystal's structure or ground state is in some doubt; see the notes after the results.", "values": {"filled_shells": {"Pa 6d": {"electrons_per_atom": 2.5, "centre_eV": null, "lower_mark_eV": null, "upper_mark_eV": -2.0}, "Pa 5f": {"electrons_per_atom": 1.9, "centre_eV": -1.14, "lower_mark_eV": -3.0, "upper_mark_eV": -0.4}, "Pu 6d": {"electrons_per_atom": 2.0, "centre_eV": null, "lower_mark_eV": null, "upper_mark_eV": -2.1}, "Pu 5f": {"electrons_per_atom": 5.6, "centre_eV": -0.9, "lower_mark_eV": -1.9, "upper_mark_eV": -0.3}, "Te 5s": {"electrons_per_atom": 1.6, "centre_eV": -11.48, "lower_mark_eV": -11.9, "upper_mark_eV": -10.3}, "Te 5p": {"electrons_per_atom": 4.6, "centre_eV": -3.1, "lower_mark_eV": -4.4, "upper_mark_eV": -2.0}}, "states_at_the_fermi_level_per_eV_per_atom": 0.81, "mean_states_per_eV_per_atom_in_ranges_from_the_fermi_level": {"−1.5 to 0 eV": 0.67, "−0.3 to 0 eV": 0.3, "0 to 0.3 eV": 0.46, "0 to 1.5 eV": 1.05}, "shares_at_the_fermi_level_percent": {"Pu 5f": 80, "Pa 5f": 8, "Pu 6d": 4, "Pa 6d": 4, "Te 5p": 2, "the rest": 1}, "states_at_the_fermi_level_per_eV_per_atom_of_its_element": {"Pa 6d": 0.38, "Pa 5f": 0.82, "Pu 6d": 0.2, "Pu 5f": 3.89, "Te 5s": 0.004, "Te 5p": 0.034}}, "structure": {"cell": {"a": 7.681, "b": 13.265, "c": 7.461, "beta": 109.99}, "sites": [["Li", "2a", 0, 0, 0], ["Li", "4g", 0, 0.3343, 0], ["Pa", "2d", 0, 0.5, 0.5], ["Pu", "4h", 0, 0.1659, 0.5], ["Te", "4i", 0.2607, 0, 0.7591], ["Te", "8j", 0.2502, 0.3366, 0.7602]], "relaxed_in": "r²SCAN+rVV10", "starting_structure": "a calculated one from the Alexandria database"}, "ground_state": {"method": "r²SCAN+rVV10", "program": "our DFT code", "energy_above_hull_meV_per_atom": 25, "magnetic_order": "ferromagnetic"}, "notes_on_the_results": {"notes": ["Part of Pa 6d lies far down, among the s bands, which pull its lower mark down to −11.0 eV, and can pull its centre too, which comes out at −4.18 eV, so neither is given as a value.", "Part of Pu 6d lies far down, among the s bands, which pull its lower mark down to −11.5 eV, and can pull its centre too, which comes out at −4.49 eV, so neither is given as a value.", "Within 1.5 eV of the Fermi level the density of states, per eV and atom and averaged over about 0.1 eV, is highest (2.31) at +1.20 eV. It stays above half of that from +0.98 to +1.43 eV. Unaveraged, it is under 0.002, as in a gap or a very light band, from about −0.38 to −0.13 eV.", "The remaining notes are on the crystal's structure and ground state.", "The ground state's moments on protactinium and plutonium are the spins alone, without the orbital moments that spin–orbit coupling brings. The real moments on protactinium and plutonium, and their order, may be quite different, and in many such metals they vanish.", "The ground state's Fermi level lies less than 0.1 eV above a gap of about 0.3 eV, with 1 electron between them for every 12 atoms. DFT can miss strong correlation in the 5f bands of protactinium and plutonium, so the real states at the Fermi level may be quite different."]}, "run_times": {"this_property": ["Our DFT code, r²SCAN+rVV10 single point with density of states (12 atoms, 180 k-points, 1,210-point k-mesh for the density of states, spin-polarised): 23 min on 16 vCPUs (Intel Xeon)."]}}